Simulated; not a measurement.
{"fragment": "SiClI", "formula": "SiClI", "face": "tetragonal MoSi₂(112)", "about": "Part of a network of reactions for the thermal atomic layer deposition of MoSi2 on itself. The slab was cut from the crystal at rev-vdW-DF2's lattice (a = 3.215, c = 7.867 Å), and is 8.3 Å thick, with its lowest 57% of atoms held and Si outermost. In rev-vdW-DF2 it had the lowest surface energy of 19 endings of 9 low-index faces that aren't polar, each in its smallest cell, at chemical potentials midway between those of the film's equilibria with its two neighbouring solids. In rev-vdW-DF2's tests of this slab with Cl, CO and an adatom, a finer k-mesh than the energies' moved an energy of adsorption by up to 0.02 eV (1.8%), a wider cell (where the site was the same) by 0.03 eV (2.3%), and more held layers by 0.09 eV (7.4%), where the percentages are of those energies' mean size. Its outer atoms shift off their symmetric places, in patterns that lie within 0.02 eV a cell of one another. The film is taken to be this form of the crystal, though it may grow in another, or be amorphous.", "method": "Plane-wave PAW DFT. rev-vdW-DF2 made the structures and vibrations, from starts that learned potentials proposed, and r²SCAN+rVV10, optB88-vdW and RPBE are single points on those structures. optB88-vdW is close kin to rev-vdW-DF2, so their agreement shows little, and RPBE has no dispersion, so it binds large fragments too weakly. A star marks what is adsorbed. Each fragment is alone in its cell on a clean face, where a film that grows is crowded and rough. Energies are electronic, with no zero-point energy unless they say so. The slab is Mo24Si60, with its lowest 48 atoms held, in a cell of 1.24 nm² by 25 Å, with a dipole correction. Its k-mesh is 2×2 shifted for structures and 3×3 for energies, which are extrapolated from a Gaussian smearing of 0.2 eV. Each energy had a search for lower electronic states. rev-vdW-DF2's also tested for a magnet, and the other methods have spin only where it found one. Free molecules and solids were relaxed in rev-vdW-DF2 too, in cells and meshes of their own, and each method has one cutoff for them and the slab. Atoms count as bonded within 1.22 times the sum of their covalent radii plus 0.1 Å, and hollows of different stacking aren't told apart. Wavenumbers are with the slab held still, so by the reduced mass the stretch of a bond to one of its atoms is too low, by up to about half where that atom is much the lighter.", "search": "The learned potential PET-MAD relaxed 112 starts, which were made by docking it at random sites. It then tried 64 changes to the lowest. Another learned potential relaxed 144 more starts. DFT relaxed 5 of the proposed structures.", "known_errors": ["Against 9 binding energies of H, O and small molecules on Ru, Rh and Ir, derived from measurements, the mean absolute error was 0.33 eV (29% of the mean size) in rev-vdW-DF2, 0.49 (43%) in r²SCAN+rVV10, 0.33 (29%) in optB88-vdW and 0.29 (25%) in RPBE. In rev-vdW-DF2, all of them were too strong. RPBE's error is mostly that of NH₃ and two alkanes, which it binds too weakly or not at all. In rev-vdW-DF2, 7 differences between them of over 0.2 eV (0.61 on average) were 25% off, and 100% had the right sign. So rev-vdW-DF2 missed our pass mark (0.2 eV and 25%, with differences under 50% off and 85% right in sign). Trends between faces are barely tested. No measured case had a halogen, a precursor or a large ligand, or was on Mo or a compound.", "A random 75 early fragments were searched again, about three times as hard and from another seed. In rev-vdW-DF2 that found a state over 0.1 eV lower (3% of a mean formation energy) in 6 of them, by at most 0.8 eV. The larger ones among them had had about 50 to 65 starts on PET-MAD, where later ones have 112."], "first_starts_that_became_something_else_on_PET-MAD": {"SiCl* + I*": 21, "SiI* + Cl*": 11, "Cl* + I* + Si*": 3}, "formation_energy_eV": {"reaction": "HCl(g) + SiH4(g) + HI(g) → SiClI* + 3 H2(g)", "rev-vdW-DF2": -2.41, "r²SCAN+rVV10": -2.49, "optB88-vdW": -2.43, "RPBE": -1.5, "range": "0.99 eV, 45% of their mean size (0.08 eV without RPBE)", "signs": "agree"}, "in_rev-vdW-DF2": {"bonded": "Si to 1 Mo and 1 Si", "bonds_to_the_slab_Å": {"Si2–Si(s)": [2.28], "Si2–Mo(s)": [2.54]}, "own_bonds_Å": {"Cl1–Si2": 2.09, "Si2–I3": 2.51}, "bader_charge_e": -0.13, "bader_charges_e": {"Cl1": -0.74, "Si2": 1.05, "I3": -0.44}, "work_function_eV": {"clean": 4.58, "with_it": 4.87}, "d_band_centre_of_the_bonded_atoms_when_clean_eV": -0.28, "largest_move_of_a_slab_atom_Å": 0.26, "wavenumbers_cm-1": "21 34 69 71 114 172 261 373 497", "poses_and_their_eV_above_it_on_the_structures_mesh": [["Si to 1 Mo and 1 Si", 0.0], ["Si to 1 Mo and 1 Si", 0.03], ["Si to 2 Si", 0.1], ["Si to 2 Si", 0.11]], "structure_Å": "Cl1 0.00 0.00 2.56; Si2 1.21 -1.23 1.37; I3 2.98 -2.09 2.91; Mo(s) 1.64 -0.88 -1.11; Si(s) 0.12 -2.81 0.15"}, "run_times": ["a search for a fragment's poses with the learned potential PET-MAD (87 atoms): 457 s on 16 vCPUs (AMD EPYC).", "relaxations with a learned potential, and not DFT (87 atoms): 19 s on one shared H100.", "rev-vdW-DF2 relaxation of a slab, 6 runs (84 to 87 atoms): 23 to 116 s each on 16 vCPUs (AMD EPYC).", "rev-vdW-DF2 single point on a slab, with a search for lower electronic states, 3 runs (84 to 87 atoms): 16 to 223 s each on 16 vCPUs (AMD EPYC).", "r²SCAN+rVV10 single point on a slab, with a search for lower electronic states, 2 runs (84 to 87 atoms): 92 to 167 s each on 16 vCPUs (AMD EPYC).", "optB88-vdW single point on a slab, with a search for lower electronic states, 2 runs (84 to 87 atoms): 29 to 58 s each on 16 vCPUs (AMD EPYC).", "RPBE single point on a slab, with a search for lower electronic states, 2 runs (84 to 87 atoms): 34 to 41 s each on 16 vCPUs (AMD EPYC).", "rev-vdW-DF2 force constants of an adsorbate by finite differences in the DFT code (87 atoms): 404 s on 16 vCPUs (AMD EPYC)."]}